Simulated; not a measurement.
{"formula": "Sr2Mg2In3", "space_group": "Cmcm", "property": "relaxed structure and formation energy", "method": {"name": "r²SCAN", "program": "dft", "known_error": "On alloys and other crystals with few anions or none in our tests, it missed measured formation enthalpies by 0.05 eV per atom and volumes by 1.5% on average. Its competing phases and elements may have used any of our builds. Put on one zero, their energies agreed within 0.13 meV per atom in nine of ten, but about one magnetic run in fifty ended in another state."}, "notes": ["A learned potential took the relaxation's first steps, and DFT finished it. No distortion of lower symmetry was looked for, except any that an order of spins or orbitals brings, so the crystal may be unstable against one.", "The hull is built from a list of measured and predicted phases of these elements, in the same method. Most of those were relaxed by a learned potential and then loosely by DFT, which in a few left the potential's cell as it was.", "The states at the Fermi level are averaged over about 0.1 eV.", "A label such as Sr1 counts that element's sites, in the structure's order.", "The formation energy is relative to fcc Sr (ferromagnetic in r²SCAN, unlike the real metal; the moments lower that metal by about 8 meV per Sr atom), hcp Mg and tetragonal In.", "Our list of phases has no other structure of this formula, so none was compared."], "values": {"formation_energy_eV_per_atom": -0.424, "energy_above_hull_meV_per_atom": 29, "cohesive_energy_eV_per_atom": 2.45, "band_gap_eV": 0.0, "states_at_fermi_level_per_eV_per_atom": 0.56, "unenhanced_sommerfeld_coefficient_mJ_per_K2_per_mol_of_atoms": 1.31, "density_g_per_cm3": 4.49, "volume_Å3_per_atom": 30.06, "magnetic_order": "none", "dimensions_of_bonding": 3, "is_polar": false, "nearest_neighbours_Å": {"In–In": 2.81, "Mg–In": 2.97, "Sr–In": 3.46}, "neighbours": {"Sr1": "9 In (1 at 3.58, 4 at 3.59 and 4 at 3.75 Å) and 4 Mg at 4.05 Å", "Sr2": "6 In (4 at 3.46 and 2 at 3.52 Å) and 6 Mg (4 at 3.59 and 2 at 3.64 Å)", "Mg": "4 In (2 at 2.97, 1 at 2.99 and 1 at 3.09 Å), 3 Mg (1 at 3.13 and 2 at 3.62 Å) and 5 Sr (2 at 3.59, 1 at 3.64 and 2 at 4.05 Å)", "In1": "6 Mg (4 at 2.97 and 2 at 3.09 Å) and 3 Sr (2 at 3.52 and 1 at 3.58 Å)", "In2": "2 In at 2.81 and 2.88 Å, 1 Mg at 2.99 Å and 6 Sr (2 at 3.46, 2 at 3.59 and 2 at 3.75 Å)"}, "lowest_mixture_of_other_formulas": [{"formula": "SrMgIn", "space_group": "P4/nmm", "share_of_atoms": 0.429, "formation_energy_eV_per_atom": -0.428, "structure_is_by_analogy": true}, {"formula": "SrMg2In2", "space_group": "I4/mmm", "share_of_atoms": 0.357, "formation_energy_eV_per_atom": -0.382, "structure_is_from": "the Materials Project"}, {"formula": "SrIn2", "space_group": "P6_3/mmc", "share_of_atoms": 0.214, "formation_energy_eV_per_atom": -0.621, "structure_is_from": "the Materials Project"}], "energy_above_that_mixture_meV_per_atom": 29}, "structure": {"cell": {"a": 4.843, "b": 21.216, "c": 8.191}, "sites": [["Sr", "4c", 0, 0.0565, 0.25], ["Sr", "4c", 0, 0.8456, 0.25], ["Mg", "8f", 0, 0.3091, 0.5589], ["In", "4c", 0, 0.2254, 0.25], ["In", "8f", 0, 0.4402, 0.0741]], "relaxed_in": "r²SCAN", "before_relaxation": {"source": "a calculated one from the Alexandria database", "space_group": "Cmcm", "cell": {"a": 4.829, "b": 21.406, "c": 8.233}, "sites": [["Sr", "4c", 0, 0.057, 0.25], ["Sr", "4c", 0, 0.8449, 0.25], ["Mg", "8f", 0, 0.3093, 0.5594], ["In", "4c", 0, 0.2258, 0.25], ["In", "8f", 0, 0.4394, 0.0723]]}}, "notes_on_the_results": {"notes": ["The relaxed crystal is itself among the listed phases, one from Alexandria.", "No moments survive from a start with parallel spins."]}, "run_times": {"relaxation_and_ground_state": ["The learned potential PET-MAD, first guess at the structure, which DFT may not use (14 atoms): 15 s on 4 vCPUs (AMD EPYC).", "r²SCAN single point, 2 runs (14 atoms): 19 s (120 k-points, light settings) and 37 s (36 k-points, spin-polarised) on 4 vCPUs (AMD EPYC).", "r²SCAN single point, 2 runs (14 atoms): 12 s (240 k-points) and 16 s (120 k-points, spin-polarised, light settings) on 16 vCPUs (AMD EPYC).", "r²SCAN relaxation, 2 runs (14 atoms, 5 steps): 14 s (135 k-points) and 20 s (240 k-points) on 16 vCPUs (AMD EPYC).", "r²SCAN single point with band energies (14 atoms, 135 k-points, bands at 98 k-points): 16 s on 16 vCPUs (AMD EPYC).", "Together these used 26 vCPU-minutes."]}}